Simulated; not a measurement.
{"material": "amorphous Ta₅₃Zr₂₆Ti₁₆Ge₅ oxide", "family": "optical oxide films and glasses", "design": {"base": "Ta", "second": "Zr", "second_percent": 26, "third": "Ge", "third_percent": 5, "fourth": "Ti", "fourth_percent": 16}, "nominal_atomic_percent": {"Ge": 1.53, "O": 69.37, "Ta": 16.23, "Ti": 4.9, "Zr": 7.96}, "method": "One cell of this glass, which learned potentials quenched from the melt and DFT then relaxed. One cell's values scatter about the glass's. Springs kept the hot anions from pairing. So fast a quench leaves more disorder than a real glass has, and the composition may really crystallise or unmix. VASP then calculated the cells in r²SCAN+rVV10 at one k-point, without spin. A cell counts as relaxed if no force is over 0.15 eV/Å. A learned potential proposes how the ions follow a strain or a field, and directions in which it slides are pinned. That can leave one cell's modulus a fifth too high. The moduli are Voigt's averages, an upper bound. Neighbours are counted within 1.32 times the cation's usual distance to its three nearest anions, and their means are over the cations. The mean bond length averages each kind of bond's median. The formation energy is from the elements' crystals and molecules, whose runs had their own cutoff and k-meshes, with no correction. The electrons' responses are plain r²SCAN's. The spectrum is of independent electrons on a finer mesh, with the empty bands raised by HSE06's shift. Tauc's line is fitted where α is 30,000 to 200,000 per cm, and no gap is given where it ends well below the cells' lowest transitions. The index is at 633 nm, from ε∞ in a finite field, with that spectrum's dispersion.", "check_against_measurements": {"summary": "Against measurements on dense films and bulk glasses of oxides and oxynitrides, this method's mean error, and its root-mean-square error in a change, were: density 1% low and 5% (45 cases); Young's modulus 18% low and 21% (29 cases); index 1% high and 3% (34 cases); dielectric constant κ 3% low and 37% (76 cases); Tauc gap 13% low and 23% (31 cases, and 1 with no value). Over amorphous materials of all sorts, they were 1% high and 2% for 50 bond lengths, and 1% high and 13% for 53 coordination numbers. No formation energy or thermal conductivity was compared.", "properties": {"density": {"bar": "met", "least_change_taken_as_resolved": "12%"}, "Young's modulus": {"bar": "missed, with an error in a change of 21% (23% among films), against a bar of 11% and 64% for predicting no change", "least_change_taken_as_resolved": "26%"}, "refractive index": {"bar": "missed, with an error in a change of 4.1% among films, against a bar of 3.5% and 19% for predicting no change", "least_change_taken_as_resolved": "7%"}, "dielectric constant κ": {"bar": "missed, with an error in a change of 37% (45% among films), against a bar of 15% and 90% for predicting no change", "least_change_taken_as_resolved": "57%"}, "Tauc gap": {"bar": "missed, with an error in a change of 23%, against a bar of 9% and 39% for predicting no change", "least_change_taken_as_resolved": "26%"}, "mean bond length": {"bar": "missed, with an error in a change of 2.7% among films, against a bar of 2% and 22% for predicting no change", "least_change_taken_as_resolved": "4%"}, "mean coordination number": {"bar": "missed, with an error in a change of 13% (15% among films), against a bar of 10% and 69% for predicting no change", "least_change_taken_as_resolved": "17%"}}}, "atoms_in_the_cell": {"Ge": 1, "O": 68, "Ta": 16, "Ti": 5, "Zr": 8}, "density_g_per_cm3": 6.626, "youngs_modulus_gpa": 90.645, "mean_coordination": 5.8, "mean_bond_length_angstrom": 2.0, "formation_energy_ev_per_atom": -3.179, "bulk_modulus_gpa": 83.276, "shear_modulus_gpa": 34.372, "failures": [], "structure_from_the_learned_potential": {"cubic_cell_side_angstrom": 10.841, "positions_angstrom": {"Ge": [[9.049, 7.648, 6.321]], "O": [[0.849, 4.355, 8.514], [4.24, 8.035, 10.085], [3.902, 6.013, 1.234], [7.414, 4.403, 4.824], [4.096, 0.033, 10.841], [9.159, 8.581, 10.603], [8.198, 8.405, 5.029], [7.533, 0.368, 7.222], [10.26, 10.684, 3.595], [4.728, 5.149, 3.588], [6.994, 7.453, 9.065], [1.89, 4.99, 0.252], [9.649, 6.152, 4.139], [7.604, 0.937, 4.256], [0.026, 3.03, 0.976], [4.542, 7.775, 3.99], [0.767, 7.423, 0.696], [6.248, 5.175, 8.435], [2.722, 10.094, 7.753], [4.951, 10.037, 2.544], [2.024, 2.338, 10.373], [0.334, 9.276, 9.013], [5.688, 1.853, 1.501], [3.238, 3.018, 7.96], [10.686, 6.754, 6.56], [7.6, 3.821, 10.125], [2.62, 5.906, 5.417], [9.005, 3.374, 3.092], [8.94, 5.305, 1.418], [7.022, 6.643, 3.332], [5.861, 7.977, 1.701], [4.282, 3.428, 10.453], [0.228, 4.291, 5.864], [6.496, 2.682, 6.897], [3.632, 5.735, 9.246], [8.944, 8.654, 7.724], [8.44, 0.262, 9.579], [7.971, 9.59, 2.421], [8.719, 3.803, 7.583], [6.455, 5.97, 0.19], [6.631, 9.759, 10.739], [4.618, 0.819, 6.711], [5.564, 9.23, 7.928], [4.89, 4.45, 6.165], [2.688, 2.912, 5.278], [9.736, 1.967, 5.406], [6.604, 4.303, 2.163], [0.53, 2.32, 3.447], [8.421, 6.024, 6.823], [5.257, 2.145, 4.652], [1.611, 7.168, 9.264], [1.11, 8.112, 3.929], [3.927, 7.706, 6.764], [3.11, 8.47, 1.378], [3.13, 3.096, 2.246], [0.178, 9.35, 6.149], [2.101, 10.508, 2.975], [10.696, 0.135, 0.424], [9.515, 2.516, 9.877], [0.377, 1.114, 8.403], [6.09, 1.59, 9.45], [8.648, 1.376, 1.665], [1.176, 5.056, 3.019], [5.801, 9.959, 5.276], [9.625, 6.062, 9.267], [3.031, 9.622, 5.049], [6.011, 6.505, 6.261], [1.242, 0.702, 5.782]], "Ta": [[2.773, 4.044, 9.552], [6.469, 0.86, 5.754], [4.15, 9.608, 6.585], [0.745, 2.492, 5.233], [5.639, 6.107, 1.871], [4.147, 2.71, 6.38], [8.35, 5.229, 3.249], [0.981, 9.954, 4.374], [2.652, 6.992, 0.056], [10.257, 5.001, 7.546], [0.288, 1.62, 10.303], [0.874, 10.314, 7.603], [9.279, 1.496, 3.563], [4.406, 6.263, 5.132], [10.677, 7.622, 9.935], [6.949, 4.691, 6.58]], "Ti": [[3.468, 9.228, 3.036], [7.546, 5.652, 9.686], [4.941, 9.351, 0.522], [4.879, 1.689, 10.76], [1.551, 3.846, 1.791]], "Zr": [[6.725, 8.735, 3.589], [7.445, 9.481, 8.741], [5.124, 7.057, 8.402], [7.819, 2.044, 8.677], [8.641, 10.299, 0.698], [8.79, 3.353, 0.882], [0.806, 6.232, 4.603], [5.011, 3.096, 2.891]]}}, "structure_relaxed_by_dft": {"cubic_cell_side_angstrom": 10.799, "positions_angstrom": {"Ge": [[9.098, 7.671, 6.285]], "O": [[0.865, 4.292, 8.485], [4.205, 7.997, 10.045], [3.772, 6.007, 1.333], [7.403, 4.391, 4.782], [4.048, 0.025, 10.793], [9.089, 8.56, 10.544], [8.19, 8.422, 5.024], [7.537, 0.341, 7.187], [10.229, 10.665, 3.539], [4.695, 5.099, 3.604], [6.984, 7.415, 9.103], [1.857, 4.949, 0.252], [9.62, 6.166, 4.09], [7.59, 0.94, 4.221], [0.028, 3.0, 0.951], [4.517, 7.712, 3.937], [0.758, 7.417, 0.701], [6.278, 5.164, 8.399], [2.693, 10.061, 7.727], [4.956, 10.009, 2.542], [2.032, 2.279, 10.305], [0.353, 9.26, 9.0], [5.686, 1.833, 1.473], [3.267, 2.979, 7.956], [10.708, 6.72, 6.552], [7.523, 3.784, 10.077], [2.603, 5.855, 5.443], [9.025, 3.411, 3.042], [8.783, 5.342, 1.308], [6.968, 6.621, 3.34], [5.85, 7.937, 1.667], [4.264, 3.433, 10.456], [0.234, 4.275, 5.827], [6.477, 2.659, 6.85], [3.628, 5.7, 9.207], [8.958, 8.591, 7.75], [8.424, 0.285, 9.545], [7.942, 9.554, 2.424], [8.686, 3.791, 7.518], [6.174, 5.874, 0.151], [6.607, 9.759, 10.703], [4.626, 0.794, 6.707], [5.552, 9.173, 7.911], [4.899, 4.454, 6.167], [2.709, 2.874, 5.273], [9.721, 1.958, 5.375], [6.557, 4.3, 2.161], [0.572, 2.339, 3.411], [8.441, 6.027, 6.753], [5.248, 2.116, 4.637], [1.577, 7.106, 9.215], [1.124, 8.08, 3.899], [3.914, 7.653, 6.747], [3.098, 8.468, 1.37], [3.117, 3.045, 2.234], [0.108, 9.284, 6.095], [2.113, 10.503, 2.953], [10.654, 0.136, 0.43], [9.491, 2.567, 9.802], [0.33, 1.121, 8.317], [6.033, 1.555, 9.375], [8.594, 1.399, 1.651], [1.181, 5.026, 3.017], [5.766, 9.898, 5.262], [9.596, 6.014, 9.237], [3.022, 9.572, 5.03], [6.022, 6.511, 6.235], [1.224, 0.666, 5.739]], "Ta": [[2.746, 4.025, 9.523], [6.465, 0.842, 5.725], [4.136, 9.571, 6.584], [0.775, 2.499, 5.21], [5.539, 6.088, 1.917], [4.182, 2.695, 6.382], [8.306, 5.233, 3.215], [0.987, 9.926, 4.339], [2.625, 6.969, 0.066], [10.225, 4.992, 7.529], [0.283, 1.606, 10.233], [0.836, 10.27, 7.549], [9.261, 1.516, 3.534], [4.386, 6.235, 5.152], [10.617, 7.599, 9.889], [6.967, 4.701, 6.56]], "Ti": [[3.466, 9.211, 3.024], [7.469, 5.638, 9.786], [4.914, 9.322, 0.509], [4.841, 1.684, 10.701], [1.538, 3.796, 1.807]], "Zr": [[6.694, 8.704, 3.594], [7.436, 9.438, 8.723], [5.118, 7.004, 8.39], [7.781, 2.038, 8.639], [8.602, 10.273, 0.713], [8.759, 3.349, 0.848], [0.82, 6.208, 4.589], [5.003, 3.059, 2.876]]}}, "run_times": ["melt and quench on the learned potential PET-MAD-S 1.6 (with VASP's single points, to correct its pressure), 6 runs (98 to 101 atoms): 5,844 to 7,824 s each on 4 vCPUs (AMD EPYC).", "r²SCAN+rVV10 relaxation in VASP, 6 runs (98 to 101 atoms): 1,002 to 2,825 s each on 16 vCPUs (AMD EPYC).", "r²SCAN response to a field in VASP, 4 runs (98 to 101 atoms): 1,620 to 2,477 s each on 16 vCPUs (AMD EPYC, Intel Xeon).", "r²SCAN+rVV10 force constants in VASP, 4 runs (98 to 101 atoms): 1,260 to 1,845 s each on 16 vCPUs (AMD EPYC).", "r²SCAN+rVV10 elastic constants in VASP, 6 runs (98 to 101 atoms): 1,704 to 2,985 s each on 16 vCPUs (AMD EPYC, Intel Xeon).", "HSE06 levels in VASP, 4 runs (98 to 101 atoms): 235 to 697 s each on 16 vCPUs (AMD EPYC).", "r²SCAN optical spectrum in VASP, 4 runs (98 to 101 atoms): 918 to 1,301 s each on 16 vCPUs (AMD EPYC)."]}